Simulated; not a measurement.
{"formula": "GaTeF", "space_group": "Pm", "property": "point defect", "of": {"defect": "interstitial H"}, "method": {"name": "DD-RSH-CAM supercell at one k-point, with the atoms held where r²SCAN+rVV10 left them after a search in PBEsol, and corrected for its size", "program": "VASP 6.6.1, with our DFT code for the band gap and the permittivities, and pydefect 0.10.1 for the correction", "known_error": "Hydrogen's levels were 0.13 eV from measured ones on average in eight semiconductors."}, "notes": ["Charges from +1 to −1 were calculated, in a supercell of 48 atoms whose images lie 10.5 Å apart. There, at one mean-value k-point, away from Γ, VASP relaxed 13 defect structures with PBEsol, and then, with r²SCAN+rVV10, the best at each charge that the defect held. A relaxation stops, often at its first step in the second functional, once it is predicted to gain under 4 meV more in the first or 8 meV in the second, and that gain is counted. One that runs out of steps may have up to 50 meV left. The size correction (after Kumagai and Oba) uses a static permittivity of 6.1 to 15.0 by axis.", "Only its likeliest places were calculated, so a lower one may have been missed. Only the nearest neighbours are listed, so longer bonds may be left out.", "In our tests on seven alkali halides, DD-RSH-CAM's gap was within 0.45 eV of the measured one in five, and 0.8 and 1.3 eV too wide in the two fluorides. So this gap may be too wide, and levels may lie nearer one edge or both than is given.", "The remaining notes are on the crystal's structure and ground state.", "The gap in r²SCAN+rVV10 is typically 20 to 30% too narrow, by our tests.", "With spin–orbit coupling a gap in r²SCAN+rVV10 is usually too narrow, so it needn't be nearer the real one than the gap without."], "caution": "Some of these results are doubtful; see the notes after them.", "values": {"host_band_gap_eV": 3.38, "stable_charges": [1, -1], "transition_levels": [{"charges": "+1/-1", "above_valence_band_eV": 2.53, "below_conduction_band_eV": 0.85}]}, "structure": {"cell": {"a": 5.238, "b": 4.129, "c": 6.545, "beta": 105.33}, "sites": [["Ga", "1a", 0, 0, 0], ["Ga", "1b", 0.1374, 0.5, 0.5249], ["Te", "1a", 0.8468, 0, 0.3501], ["Te", "1b", 0.2873, 0.5, 0.9383], ["F", "1a", 0.6996, 0, 0.7894], ["F", "1b", 0.4294, 0.5, 0.433]], "relaxed_in": "r²SCAN+rVV10", "starting_structure": "a calculated one from the Alexandria database"}, "ground_state": {"method": "r²SCAN+rVV10", "program": "our DFT code", "energy_above_hull_meV_per_atom": 112, "magnetic_order": "none"}, "notes_on_the_results": {"notes": ["VASP then ran DD-RSH-CAM on five of the defect's structures and on the perfect cell, with the atoms held. Those are the states that were stable in r²SCAN or might become so, and the hybrid hasn't tested any other charge. The valence-band top is the perfect cell's highest level, moved by r²SCAN's step from its k-point to the true top, and the gap of 3.4 eV is DD-RSH-CAM's by our DFT code. These values leave out spin–orbit coupling, which narrows the ground state's gap by 0.24 eV. DD-RSH-CAM's share of exact exchange falls from 100% at short range to 17% at long range, which is the inverse of the crystal's electronic permittivity, and is half way between at 0.4 Å.", "As the Fermi level rises through the gap, the defect's charge goes from +1 to −1. (+1/−1) lies 2.53 eV above the valence-band top and 0.85 eV below the conduction-band bottom. It takes more than one electron at once (negative U), and there the charge 0 lies 0.34 eV higher.", "Counting from the valence-band top, the study from r²SCAN+rVV10's energies, in HSE06's gap of 2.9 eV, has (+1/−1) at 2.08 eV. That puts (+1/−1) 0.80 eV below HSE06's conduction-band bottom.", "At a charge of +1, it has 2 F at 1.09 to 1.21 Å, and one F atom has moved 0.7 Å towards it. At a charge of −1, it has 1 F at 1.04 Å, and one F atom has moved 1.6 Å towards it.", "At a charge of +1, DD-RSH-CAM leaves a force of 1.0 eV/Å, net of any in the perfect cell, on an atom, so that state might gain up to some tenths of an eV by relaxing.", "In r²SCAN+rVV10 the lowest state at a charge of −1 came from the proton's own structure, and lies 0.02 eV below the best from the other starting structures. From +1 to that state the H stays bonded to F, and one Ga–F bond lengthens from 1.94 to 2.75 Å.", "The remaining notes are on the crystal's structure and ground state.", "The crystal's relaxation moved far from the starting structure."]}, "run_times": {"this_property": ["Our DFT code, r²SCAN DFPT permittivity and Born charges with their ground state (6 atoms, 120 k-points, further k-points of its own for the field's response): 19 s on 16 vCPUs (Intel Xeon).", "Our DFT code, RPA@r²SCAN dielectric matrix at one q-point with its ground state (6 atoms, 4 k-points, 1,225 empty bands, 150 eV screening cutoff): 16 s on 16 vCPUs (Intel Xeon).", "Our DFT code, DD-RSH-CAM single point (6 atoms, 72 k-points): 25 s on 16 vCPUs (Intel Xeon).", "Our DFT code, DD-RSH-CAM's screened stand-in single point with band energies (6 atoms, 72 k-points, bands at 4 k-points): 41 s on 16 vCPUs (Intel Xeon).", "Our DFT code, r²SCAN single point, 2 runs (6 atoms): 7 s (72 k-points) and 14 s (280 k-points) on 4 vCPUs (AMD EPYC).", "Our DFT code, r²SCAN single point with band energies, 5 runs (6 atoms): from 7 s (72 k-points, bands at 10 k-points) to 14 s (150 k-points, bands at 4 k-points) on 4 vCPUs, summing to 47 s.", "Our DFT code, HSE06 single point with band energies (6 atoms, 72 k-points, bands at 3 k-points): 42 s on 16 vCPUs (AMD EPYC).", "Our DFT code, r²SCAN DFPT Γ-point phonons, permittivity and Born charges with their ground state (6 atoms, 120 k-points, further k-points of its own for the field's response): 24 s on 16 vCPUs (AMD EPYC).", "pydefect, finite-size charge corrections, 21 runs: 2 to 4 s each on 4 vCPUs, summing to 49 s.", "Its runs, timed or not, include those on the perfect crystal, and the semilocal search for the defect's structures."]}}